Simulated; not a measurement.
{"material": "amorphous SiO₂/largely crystalline HfO₂ with an oxide layer of U, at 3.6×10¹⁴ cations/cm²", "family": "thinner and thicker dipole layers between amorphous silica and largely crystalline hafnia", "design": {"dopant": "U", "codopant": null, "share": 50, "cations": 4}, "added_cations_1e14_per_cm2": {"U": 3.63}, "method": "Learned potentials made this structure. NEP89 quenched the two films, and PET-MAD relaxed them, and then, with every mass set to 25 u, melted the middle of the stack at 5000 K, held it at 3200 K for 4.5 ps, cooled it to 1400 K in 9 ps and then to 100 K, and relaxed it. r²SCAN at 500 eV (PAW, Γ point, dipole correction) then relaxed it for up to 12 steps, towards 0.12 eV/Å. Atoms tagged 0 stayed where the potentials put them, and those tagged 2 moved as one body. The undoped stacks' and crystalline oxides' values were calculated beforehand in the DFT code, with the same PAW files. A threshold shift is the vacuum step of a blank, which is the same stack with a layer of HfO₂, less this stack's. The blank's layer has as many cations as this one. What HSE06 adds to the blank is taken from a blank with eight. No cell was tested for whether bonds still join the silica to the hafnia.", "check_against_measurements": "At this dose the method failed its check. With La, Al and Y, mean shifts from the blank were 0.165 V off, where predicting no shift gives 0.166, though the three came out in the measured order. From the stack with no layer, which wasn't the check's zero, they were 0.05 V off. The measured values were interpolated or scaled from other doses, and the other elements and quantities are unchecked at this one. No measured shift was compared for U.", "limits": "There is no silicon channel, gate metal or fixed charge, and the layer was put at the interface by hand. The potentials have no explicit long-range electrostatics. PET-MAD's energies favour large dipoles more than r²SCAN's do, so it probably exaggerates differences between layers. The slab's free faces can set its gap. The melt's height is fixed by an assumed volume for each oxide, which the added thickness mostly repeats.", "note": "This is one small glass. Its step scatters from glass to glass by 0.6 to 1.2 V, depending on the layer, so only the mean of many is a prediction. A state's shares are as the DFT code divides it among the atoms, and another division would give other shares.", "zero_of_the_shifts": "The blank only adds HfO₂ to HfO₂, which should shift nothing, yet its vacuum step lies 0.21 ± 0.05 V from that of the stack with no layer, for an unknown cause. So the zero of these shifts is unsure by about that much, and those from the blank were mostly more negative than the measured ones.", "threshold_shift_of_all_cells_V": {"mean": -0.295, "standard_error": 0.068, "cells": 122, "mean_from_the_stack_with_no_layer": -0.094}, "r2SCAN": {"vacuum_step_hafnia_less_silica_eV": -0.966, "slab_gap_eV": 1.895, "highest_filled_state_shares": {"Si": 0.0, "O": 0.93, "Hf": 0.05, "U": 0.02}, "lowest_empty_state_shares": {"Si": 0.0, "O": 0.11, "Hf": 0.0, "U": 0.89}, "threshold_shift_V": -0.294, "largest_force_left_eV_per_angstrom": 0.097, "dopants": {"U": {"effective_coordination_number": 3.99, "oxygen_bond_angstrom": 1.979, "share_of_its_oxygens_on_Si": 0.0, "share_of_its_oxygens_on_Hf": 0.72}}, "Si_O_Si_bridges": 47, "oxygens_on_one_Si": 2, "O_O_bonds": 0}, "structure_from_the_learned_potentials": {"cell_angstrom": [10.5, 10.5, 29.0], "elements": "Si O Si O O O O O O Si O O O O Si Si O Si O Si O O O O Si O Si Si O O Si O O Si Si Si O O O Si O Si O O O Si Si Si Si O O O O O O O O O O O Si Si O O Si O O Si O O O O O O O Hf Hf O O Hf O O O Hf O O Hf O Hf O O Hf O Hf O O Hf Hf O O Hf O O Hf O O O O Hf Hf Hf O O O O O Hf O Hf O O O O O O O O Hf Hf O O O Hf Hf Hf O O O O O O Hf Hf O O O O O O O O U O O U O U O U O", "tags": "0001010000110101000111100111100111110110010100100001100100011101111000111121211111212121212121111122121121212222111221222221121112212212122212221111111111111111", "positions_angstrom": [[9.522, 5.212, 6.649], [1.116, 10.161, 7.86], [8.882, 2.516, 6.642], [1.527, 9.962, 11.892], [2.77, 6.05, 5.817], [8.119, 3.222, 12.537], [8.828, 3.955, 5.865], [6.67, 3.954, 9.215], [2.35, 8.626, 5.934], [1.227, 9.735, 6.27], [0.338, 7.677, 12.659], [9.453, 5.4, 12.719], [7.623, 1.512, 6.375], [4.543, 8.36, 10.217], [9.323, 7.994, 6.589], [3.358, 4.451, 9.389], [2.025, 3.406, 5.554], [4.542, 7.228, 9.1], [2.175, 1.933, 7.605], [2.752, 0.401, 11.366], [8.392, 1.273, 10.802], [0.787, 1.846, 9.779], [2.493, 1.943, 11.793], [5.944, 7.46, 8.281], [6.15, 8.318, 6.901], [4.103, 10.241, 11.964], [9.475, 6.934, 12.191], [10.214, 8.062, 9.644], [2.826, 0.327, 9.733], [8.635, 5.38, 8.017], [1.447, 2.0, 6.148], [7.419, 9.492, 11.232], [6.043, 2.238, 11.121], [7.114, 8.789, 12.734], [9.368, 4.022, 11.888], [1.404, 2.826, 10.949], [1.71, 0.561, 5.427], [4.218, 3.119, 9.608], [5.621, 8.169, 12.586], [3.375, 7.465, 6.385], [9.518, 6.581, 5.806], [7.372, 1.868, 11.954], [7.717, 8.217, 6.481], [4.234, 5.773, 9.764], [3.365, 7.484, 8.01], [2.111, 4.739, 6.53], [1.516, 8.34, 11.772], [8.258, 4.146, 8.992], [6.875, 0.624, 7.541], [3.033, 4.495, 7.826], [9.944, 7.774, 8.095], [6.966, 0.972, 13.183], [0.258, 3.24, 11.994], [5.924, 9.937, 6.994], [8.842, 2.826, 8.24], [9.755, 9.563, 10.059], [4.935, 7.755, 5.93], [0.576, 4.932, 7.029], [10.242, 9.147, 5.9], [1.241, 7.936, 10.199], [8.333, 10.311, 10.088], [5.745, 2.688, 9.614], [5.98, 1.523, 8.534], [9.362, 7.026, 10.571], [4.332, 8.631, 11.784], [9.045, 4.326, 10.359], [8.168, 7.565, 12.847], [1.67, 0.915, 8.757], [10.326, 1.927, 6.27], [8.086, 10.448, 8.386], [2.047, 4.192, 10.322], [6.626, 1.25, 17.821], [5.247, 4.201, 16.231], [10.121, 6.276, 17.84], [1.458, 4.67, 23.569], [8.443, 10.18, 18.32], [8.464, 6.115, 22.038], [3.259, 6.316, 17.8], [8.613, 8.753, 19.797], [8.588, 5.164, 17.921], [7.111, 9.278, 14.313], [3.21, 9.368, 18.861], [6.707, 2.28, 21.563], [10.114, 2.557, 19.411], [1.452, 2.227, 23.506], [6.709, 5.934, 17.9], [3.207, 3.523, 23.145], [1.553, 0.908, 19.695], [6.708, 3.53, 23.149], [0.066, 9.161, 18.312], [4.962, 9.921, 23.565], [4.788, 5.135, 17.96], [10.205, 7.522, 21.548], [3.27, 7.444, 19.353], [8.431, 1.116, 19.928], [2.234, 4.097, 15.112], [6.41, 8.139, 16.11], [3.202, 2.571, 19.362], [6.712, 10.25, 21.752], [8.464, 9.927, 23.563], [6.65, 2.326, 19.477], [3.212, 4.994, 21.753], [1.371, 1.762, 16.201], [6.823, 0.749, 15.18], [10.208, 10.249, 21.742], [8.313, 3.607, 19.274], [3.206, 2.272, 21.557], [5.536, 9.975, 16.181], [4.962, 0.864, 22.043], [10.211, 8.776, 23.131], [1.459, 0.861, 22.03], [10.2, 2.276, 21.551], [3.472, 1.244, 17.73], [8.253, 5.173, 15.798], [8.447, 6.254, 19.832], [8.46, 2.234, 23.515], [4.962, 6.112, 22.042], [1.361, 3.415, 19.571], [3.213, 8.775, 23.135], [6.722, 7.528, 21.556], [3.215, 7.521, 21.553], [3.213, 10.246, 21.745], [4.956, 4.673, 23.573], [3.213, 3.73, 17.679], [6.527, 9.666, 19.241], [1.461, 7.479, 23.501], [8.483, 0.294, 16.227], [10.158, 7.485, 19.387], [6.849, 7.643, 19.311], [8.471, 7.484, 23.514], [6.71, 5.0, 21.76], [4.883, 1.145, 19.912], [8.459, 0.868, 22.037], [1.46, 6.107, 22.034], [5.004, 10.254, 18.153], [4.954, 2.23, 23.519], [7.675, 2.649, 15.306], [4.966, 7.48, 23.512], [8.461, 4.678, 23.57], [10.21, 4.994, 21.749], [1.932, 9.612, 16.3], [6.716, 8.777, 23.141], [10.207, 3.524, 23.141], [1.462, 9.921, 23.556], [2.984, 7.838, 12.237], [5.254, 8.1, 17.822], [5.08, 3.668, 19.375], [4.797, 1.708, 15.235], [1.485, 6.737, 19.947], [10.016, 1.364, 14.219], [10.055, 1.119, 17.985], [6.796, 4.641, 14.695], [5.536, 4.086, 13.532], [6.062, 6.557, 14.988], [1.596, 0.014, 17.824], [5.004, 6.476, 19.899], [3.403, 2.88, 15.727], [9.805, 3.484, 17.27], [9.834, 2.145, 15.818], [7.891, 8.315, 17.386]]}, "structure_after_r2SCAN": {"cell_angstrom": [10.5, 10.5, 29.0], "elements": "Si O Si O O O O O O Si O O O O Si Si O Si O Si O O O O Si O Si Si O O Si O O Si Si Si O O O Si O Si O O O Si Si Si Si O O O O O O O O O O O Si Si O O Si O O Si O O O O O O O Hf Hf O O Hf O O O Hf O O Hf O Hf O O Hf O Hf O O Hf Hf O O Hf O O Hf O O O O Hf Hf Hf O O O O O Hf O Hf O O O O O O O O Hf Hf O O O Hf Hf Hf O O O O O O Hf Hf O O O O O O O O U O O U O U O U O", "tags": "0001010000110101000111100111100111110110010100100001100100011101111000111121211111212121212121111122121121212222111221222221121112212212122212221111111111111111", "positions_angstrom": [[9.522, 5.212, 6.649], [1.116, 10.161, 7.86], [8.882, 2.516, 6.642], [1.541, 9.99, 11.887], [2.77, 6.05, 5.817], [8.139, 3.255, 12.475], [8.828, 3.955, 5.865], [6.67, 3.954, 9.215], [2.35, 8.626, 5.934], [1.227, 9.735, 6.27], [0.331, 7.726, 12.647], [9.54, 5.396, 12.686], [7.623, 1.512, 6.375], [4.562, 8.345, 10.233], [9.323, 7.994, 6.589], [3.369, 4.453, 9.385], [2.025, 3.406, 5.554], [4.542, 7.228, 9.1], [2.175, 1.933, 7.605], [2.77, 0.416, 11.35], [8.42, 1.282, 10.766], [0.792, 1.85, 9.773], [2.526, 1.96, 11.766], [5.944, 7.46, 8.281], [6.15, 8.318, 6.901], [4.124, 10.268, 11.94], [9.506, 6.93, 12.155], [10.256, 8.076, 9.633], [2.835, 0.329, 9.719], [8.635, 5.38, 8.017], [1.447, 2.0, 6.148], [7.461, 9.481, 11.201], [6.058, 2.222, 11.118], [7.171, 8.774, 12.7], [9.414, 4.03, 11.847], [1.429, 2.831, 10.928], [1.71, 0.561, 5.427], [4.223, 3.118, 9.605], [5.639, 8.246, 12.623], [3.375, 7.465, 6.385], [9.518, 6.581, 5.806], [7.409, 1.874, 11.921], [7.717, 8.217, 6.481], [4.246, 5.77, 9.758], [3.365, 7.484, 8.01], [2.111, 4.739, 6.53], [1.535, 8.369, 11.776], [8.258, 4.146, 8.992], [6.875, 0.624, 7.541], [3.033, 4.495, 7.826], [9.944, 7.774, 8.095], [7.089, 0.966, 13.158], [0.286, 3.234, 11.976], [5.924, 9.937, 6.994], [8.842, 2.826, 8.24], [9.794, 9.577, 10.04], [4.935, 7.755, 5.93], [0.576, 4.932, 7.029], [10.242, 9.147, 5.9], [1.281, 7.959, 10.198], [8.367, 10.313, 10.07], [5.749, 2.685, 9.616], [5.98, 1.523, 8.534], [9.418, 7.016, 10.538], [4.349, 8.658, 11.794], [9.088, 4.34, 10.328], [8.128, 7.463, 12.742], [1.67, 0.915, 8.757], [10.326, 1.927, 6.27], [8.086, 10.448, 8.386], [2.052, 4.203, 10.307], [6.901, 1.294, 17.558], [5.623, 4.129, 16.16], [10.392, 6.346, 17.585], [1.79, 4.713, 23.356], [8.794, 10.184, 18.132], [8.796, 6.158, 21.826], [3.618, 6.338, 17.605], [8.949, 8.773, 19.609], [8.89, 5.204, 17.675], [7.327, 9.256, 14.263], [3.455, 9.437, 18.694], [7.038, 2.323, 21.35], [10.464, 2.616, 19.203], [1.784, 2.27, 23.294], [7.008, 6.058, 17.651], [3.539, 3.566, 22.933], [1.838, 1.028, 19.484], [7.04, 3.572, 22.937], [0.339, 9.203, 18.08], [5.293, 9.964, 23.353], [5.13, 5.15, 17.842], [10.537, 7.565, 21.335], [3.618, 7.49, 19.136], [8.768, 1.155, 19.699], [2.571, 4.128, 14.914], [6.603, 8.088, 16.016], [3.478, 2.604, 19.19], [7.043, 10.292, 21.54], [8.796, 9.97, 23.351], [6.984, 2.347, 19.258], [3.543, 5.036, 21.541], [1.689, 1.719, 15.946], [7.045, 0.753, 15.159], [10.54, 10.292, 21.529], [8.595, 3.64, 19.036], [3.538, 2.315, 21.345], [5.751, 9.938, 16.071], [5.294, 0.907, 21.831], [10.543, 8.819, 22.919], [1.791, 0.904, 21.818], [10.532, 2.319, 21.339], [3.761, 1.296, 17.527], [8.505, 5.197, 15.575], [8.775, 6.279, 19.606], [8.792, 2.277, 23.302], [5.294, 6.155, 21.83], [1.677, 3.526, 19.394], [3.545, 8.818, 22.923], [7.054, 7.571, 21.344], [3.547, 7.564, 21.34], [3.545, 10.288, 21.532], [5.287, 4.716, 23.361], [3.517, 3.776, 17.509], [6.886, 9.734, 19.05], [1.793, 7.522, 23.288], [8.83, 0.343, 16.027], [10.492, 7.506, 19.164], [7.174, 7.692, 19.154], [8.803, 7.527, 23.301], [7.042, 5.043, 21.547], [5.206, 1.164, 19.71], [8.791, 0.911, 21.824], [1.792, 6.15, 21.822], [5.292, 10.294, 18.031], [5.286, 2.273, 23.307], [7.937, 2.67, 15.198], [5.298, 7.523, 23.299], [8.792, 4.721, 23.358], [10.542, 5.037, 21.537], [2.283, 9.53, 16.152], [7.048, 8.82, 22.929], [10.539, 3.567, 22.929], [1.794, 9.964, 23.344], [3.0, 7.869, 12.256], [5.503, 8.163, 17.792], [5.402, 3.676, 19.223], [5.064, 1.685, 15.11], [1.817, 6.794, 19.715], [10.26, 1.463, 14.014], [10.389, 1.177, 17.748], [6.996, 4.626, 14.549], [5.612, 4.028, 13.537], [6.209, 6.514, 14.875], [1.896, 0.044, 17.585], [5.331, 6.466, 19.706], [3.704, 2.906, 15.58], [10.167, 3.555, 17.102], [10.11, 2.168, 15.647], [8.14, 8.39, 17.179]]}, "run_times": ["melt and quench of 2 cells with the learned potential PET-MAD, 64 runs (160 atoms): 1,976 to 4,891 s each on 4 vCPUs (AMD EPYC, Intel Xeon).", "r²SCAN relaxation, 128 runs (160 atoms): 357 to 4,882 s each on 16 vCPUs (AMD EPYC, Intel Xeon).", "HSE06 single point, 4 runs (160 atoms): 571 to 777 s each on 16 vCPUs (AMD EPYC)."]}